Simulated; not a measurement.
{"formula": "Ba5Co5O13F", "space_group": "Cc", "property": "band gap", "method": {"name": "HSE06, without phonons or spin–orbit coupling", "program": "dft", "known_error": "In our tests on 44 magnetic insulators of 3d metals, HSE06 missed the measured gap, mostly an edge of absorption, by 0.7 eV on average, and was usually too wide."}, "notes": ["Coordinates of k are in the reciprocal axes of the conventional cell.", "The remaining notes are on the crystal's structure and ground state.", "r²SCAN+U can choose the wrong magnetic order, or give one to a crystal that really has none.", "With a U, an order of the d orbitals can distort a crystal far more than it really does."], "structure": {"cell": {"a": 5.777, "b": 9.884, "c": 24.041, "beta": 90.54}, "sites": [["Ba", "4a", 0, 0.0082, 0], ["Ba", "4a", 0.03, 0.3291, 0.6121], ["Ba", "4a", 0.0393, 0.3403, 0.3829], ["Ba", "4a", 0.0421, 0.3383, 0.2089], ["Ba", "4a", 0.0443, 0.328, 0.7844], ["Co", "4a", 0.0254, 0.3394, 0.0692], ["Co", "4a", 0.0318, 0.0068, 0.142], ["Co", "4a", 0.041, 0.3248, 0.9262], ["Co", "4a", 0.0418, 0.0062, 0.3519], ["Co", "4a", 0.0435, 0.0048, 0.2477], ["O", "4a", 0.0216, 0.1625, 0.0985], ["O", "4a", 0.031, 0.1576, 0.8961], ["O", "4a", 0.042, 0.1418, 0.6964], ["O", "4a", 0.0474, 0.1527, 0.3008], ["O", "4a", 0.106, 0.2964, 0.9968], ["O", "4a", 0.26, 0.0836, 0.5888], ["O", "4a", 0.2655, 0.0799, 0.2004], ["O", "4a", 0.269, 0.07, 0.7969], ["O", "4a", 0.2789, 0.4211, 0.0968], ["O", "4a", 0.2808, 0.0871, 0.408], ["O", "4a", 0.2821, 0.4135, 0.8977], ["O", "4a", 0.3172, 0.4184, 0.7017], ["O", "4a", 0.3205, 0.4285, 0.2951], ["F", "4a", 0.0997, 0.3626, 0.4966]], "relaxed_in": "r²SCAN+U (U = 2.3 eV on Co)", "starting_structure": "a calculated one from the Materials Project"}, "values": {"band_gap_eV": 2.0, "gap_type": "direct", "valence_top_at": "zone-boundary point k = (0.5, 0.5, −0.5)", "conduction_bottom_at": "zone-boundary point k = (0.5, 0.5, −0.5)", "least_direct_gap_eV": 2.0, "sizes_of_the_largest_moments_within_atomic_spheres_μB": {"Co": 3.0, "O": 0.31}}, "measured": ["Measured on Ba5Co5FO13 (10H, P63/mmc): ordered moment 0.24 μB (for Co, central octahedral Co3+ site, approximate).", "Measured on Ba5Co5FO13 (10H, P63/mmc): ordered moment 0.24 μB (for Co, central octahedral Co3+ site of triplet, approximate)."], "ground_state": {"method": "r²SCAN+U", "program": "dft", "energy_above_hull_meV_per_atom": 13, "band_gap_eV": 0.92, "magnetic_order": "antiferromagnetic", "kind_of_order_is_decided_in_this_method": false}, "notes_on_the_results": {"notes": ["The valence bands are as high at the zone-boundary point k = (0, 0, 0.5), to within 0.01 eV.", "HSE06's result is from a start with the d or f orbitals filled another way.", "From the usual start a spin shrank or turned over, and the run ended 2 meV per atom higher, with no atom moved.", "The remaining notes are on the crystal's structure and ground state.", "The crystal's relaxation began in space group Ama2 with 48 atoms in the primitive cell, and didn't keep that symmetry."]}, "run_times": {"this_property": ["HSE06 single point with band energies, with its SCF unconverged, 2 runs (48 atoms, 15 k-points, spin-polarised): 5.7 min (bands at 5 k-points) and 10 min (bands at 7 k-points) on 32 vCPUs.", "HSE06 single point with band energies, 2 runs (48 atoms, 15 k-points, spin-polarised): 55 min (bands at 7 k-points) and 57 min (bands at 5 k-points) on 32 vCPUs.", "PBEsol+U single point, 2 runs (48 atoms, 9 k-points, spin-polarised): 62 to 79 s each on 4 vCPUs (Intel Xeon 6975P-C).", "PBEsol+U search for the lowest filling of the orbitals (48 atoms, 9 k-points, spin-polarised, light settings): 7.5 min on 16 vCPUs (AMD EPYC).", "Together these used 71 vCPU-hours."]}}